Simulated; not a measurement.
{"series": "Ions by the loss of NCO from Si(NCO)ₙ, in the gas", "what_changes": "the number of NCO ligands, n", "about": "These values are gathered from the members' own records, and the series may have further members that aren't given here. A pair of members is compared in the methods that have both. The methods disagree on it if two put it in opposite orders, each by more than any stated margin, and it's otherwise too close to tell if one is within that margin. Signs are counted likewise. A percentage is null where the mean size is within the margin. Agreement between methods doesn't show that they're right.", "quantities": [{"quantity": "the threshold at 0 K of dissociative attachment, with the electron on what is lost, in eV", "methods_and_checks": ["A threshold is the least energy that an electron has to bring for the parts at rest, with no barrier or resonance calculated, and a negative one means that the step gives out energy. Single points in PySCF, in a triple-zeta basis with diffuse functions (quadruple zeta for CCSD(T)), on ωB97X-D3(BJ) structures, with a shared spin–orbit shift and, unless the value is vertical, zero-point energy. A member may never have been made. Each ion has the lowest form that any start reached. Other isomers weren't searched for, and may lie lower. Thresholds of attachment aren't checked against measurements."], "members": [{"member": "e⁻ + Si(NCO) → Si + NCO⁻", "ωB97M-V": 1.23, "PBE0-D3(BJ)": 1.29, "r²SCAN-D4": 1.3, "B2GP-PLYP-D3(BJ)": 1.17, "CCSD(T)": 1.05}, {"member": "e⁻ + Si(NCO)2 → Si(NCO) + NCO⁻", "ωB97M-V": 1.3, "PBE0-D3(BJ)": 1.25, "r²SCAN-D4": 1.26, "B2GP-PLYP-D3(BJ)": 1.23, "CCSD(T)": 1.17}, {"member": "e⁻ + Si(NCO)3 → Si(NCO)2 + NCO⁻", "ωB97M-V": -0.39, "PBE0-D3(BJ)": -0.01, "r²SCAN-D4": 0.11, "B2GP-PLYP-D3(BJ)": -0.19, "CCSD(T)": -0.35}, {"member": "e⁻ + Si(NCO)4 → Si(NCO)3 + NCO⁻", "ωB97M-V": 1.89, "PBE0-D3(BJ)": 1.77, "r²SCAN-D4": 1.72, "B2GP-PLYP-D3(BJ)": 1.83, "CCSD(T)": 1.8}], "agreement": {"margin": 0.05, "all methods": {"on_each_member's_sign": {"agree": 3, "disagree": 1}, "on_each_pair's_order": {"agree": 5, "disagree": 0, "too_close_to_tell": 1}}, "PBE0-D3(BJ) against ωB97M-V": {"on_each_member's_sign": {"agree": 3, "disagree": 0, "too_close_to_tell": 1}, "on_each_pair's_order": {"agree": 5, "disagree": 0, "too_close_to_tell": 1}, "mean_difference": 0.0675, "mean_absolute_difference_as_percent_of_the_mean_size": 12.7, "mean_absolute_difference_in_changes_between_members_as_percent_of_their_mean_size": 23.3}, "r²SCAN-D4 against ωB97M-V": {"on_each_member's_sign": {"agree": 3, "disagree": 1}, "on_each_pair's_order": {"agree": 5, "disagree": 0, "too_close_to_tell": 1}, "mean_difference": 0.09, "mean_absolute_difference_as_percent_of_the_mean_size": 16.2, "mean_absolute_difference_in_changes_between_members_as_percent_of_their_mean_size": 30.7}, "B2GP-PLYP-D3(BJ) against ωB97M-V": {"on_each_member's_sign": {"agree": 4, "disagree": 0}, "on_each_pair's_order": {"agree": 6, "disagree": 0}, "mean_difference": 0.0025, "mean_absolute_difference_as_percent_of_the_mean_size": 8.1, "mean_absolute_difference_in_changes_between_members_as_percent_of_their_mean_size": 11.7}, "CCSD(T) against ωB97M-V": {"on_each_member's_sign": {"agree": 4, "disagree": 0}, "on_each_pair's_order": {"agree": 6, "disagree": 0}, "mean_difference": -0.09, "mean_absolute_difference_as_percent_of_the_mean_size": 9.1, "mean_absolute_difference_in_changes_between_members_as_percent_of_their_mean_size": 10.1}}}, {"quantity": "the threshold at 0 K of dissociative ionisation, in eV", "methods_and_checks": ["A threshold is the least energy that an electron has to bring for the parts at rest, with no barrier or resonance calculated, and a negative one means that the step gives out energy. Single points in PySCF, in a triple-zeta basis with diffuse functions (quadruple zeta for CCSD(T)), on ωB97X-D3(BJ) structures, with a shared spin–orbit shift and, unless the value is vertical, zero-point energy. A member may never have been made. Each ion has the lowest form that any start reached. Other isomers weren't searched for, and may lie lower. The check that follows covers only the members that are marked as within it. On 16 measured thresholds of dissociative ionisation (of halomethanes, three hydrides and three carbonyls), ωB97M-V is off by a mean of 0.25 eV (2.1%), which passes the limit of 3% that was set beforehand, as do its trends."], "members": [{"member": "e⁻ + Si(NCO) → Si⁺ + NCO + 2 e⁻", "ωB97M-V": 12.61, "PBE0-D3(BJ)": 12.9, "r²SCAN-D4": 12.95, "B2GP-PLYP-D3(BJ)": 12.76, "CCSD(T)": 12.74}, {"member": "e⁻ + Si(NCO)2 → Si(NCO)⁺ + NCO + 2 e⁻", "ωB97M-V": 11.5, "PBE0-D3(BJ)": 11.72, "r²SCAN-D4": 11.71, "B2GP-PLYP-D3(BJ)": 11.7, "CCSD(T)": 11.66}, {"member": "e⁻ + Si(NCO)3 → Si(NCO)2⁺ + NCO + 2 e⁻", "ωB97M-V": 12.23, "PBE0-D3(BJ)": 12.39, "r²SCAN-D4": 12.31, "B2GP-PLYP-D3(BJ)": 12.44, "CCSD(T)": 12.4}, {"member": "e⁻ + Si(NCO)4 → Si(NCO)3⁺ + NCO + 2 e⁻", "ωB97M-V": 12.47, "PBE0-D3(BJ)": 12.53, "r²SCAN-D4": 12.47, "B2GP-PLYP-D3(BJ)": 12.65, "CCSD(T)": 12.62}], "agreement": {"margin": 0.05, "all methods": {"on_each_member's_sign": {"agree": 4, "disagree": 0}, "on_each_pair's_order": {"agree": 6, "disagree": 0}}, "PBE0-D3(BJ) against ωB97M-V": {"on_each_member's_sign": {"agree": 4, "disagree": 0}, "on_each_pair's_order": {"agree": 6, "disagree": 0}, "mean_difference": 0.183, "mean_absolute_difference_as_percent_of_the_mean_size": 1.5, "mean_absolute_difference_in_changes_between_members_as_percent_of_their_mean_size": 21.0}, "r²SCAN-D4 against ωB97M-V": {"on_each_member's_sign": {"agree": 4, "disagree": 0}, "on_each_pair's_order": {"agree": 6, "disagree": 0}, "mean_difference": 0.158, "mean_absolute_difference_as_percent_of_the_mean_size": 1.3, "mean_absolute_difference_in_changes_between_members_as_percent_of_their_mean_size": 32.2}, "B2GP-PLYP-D3(BJ) against ωB97M-V": {"on_each_member's_sign": {"agree": 4, "disagree": 0}, "on_each_pair's_order": {"agree": 6, "disagree": 0}, "mean_difference": 0.185, "mean_absolute_difference_as_percent_of_the_mean_size": 1.5, "mean_absolute_difference_in_changes_between_members_as_percent_of_their_mean_size": 5.6}, "CCSD(T) against ωB97M-V": {"on_each_member's_sign": {"agree": 4, "disagree": 0}, "on_each_pair's_order": {"agree": 6, "disagree": 0}, "mean_difference": 0.152, "mean_absolute_difference_as_percent_of_the_mean_size": 1.2, "mean_absolute_difference_in_changes_between_members_as_percent_of_their_mean_size": 3.6}}}, {"quantity": "the threshold at 0 K of dissociative attachment, with the electron on what remains, in eV", "methods_and_checks": ["A threshold is the least energy that an electron has to bring for the parts at rest, with no barrier or resonance calculated, and a negative one means that the step gives out energy. Single points in PySCF, in a triple-zeta basis with diffuse functions (quadruple zeta for CCSD(T)), on ωB97X-D3(BJ) structures, with a shared spin–orbit shift and, unless the value is vertical, zero-point energy. A member may never have been made. Each ion has the lowest form that any start reached. Other isomers weren't searched for, and may lie lower. Thresholds of attachment aren't checked against measurements."], "members": [{"member": "e⁻ + Si(NCO) → Si⁻ + NCO", "ωB97M-V": 3.43, "PBE0-D3(BJ)": 3.26, "r²SCAN-D4": 3.13, "B2GP-PLYP-D3(BJ)": 3.51, "CCSD(T)": 3.22}, {"member": "e⁻ + Si(NCO)2 → Si(NCO)⁻ + NCO", "ωB97M-V": 3.63, "PBE0-D3(BJ)": 3.32, "r²SCAN-D4": 3.22, "B2GP-PLYP-D3(BJ)": 3.61, "CCSD(T)": 3.46}, {"member": "e⁻ + Si(NCO)3 → Si(NCO)2⁻ + NCO", "ωB97M-V": 1.97, "PBE0-D3(BJ)": 2.06, "r²SCAN-D4": 2.08, "B2GP-PLYP-D3(BJ)": 2.18, "CCSD(T)": 1.98}, {"member": "e⁻ + Si(NCO)4 → Si(NCO)3⁻ + NCO", "ωB97M-V": 2.43, "PBE0-D3(BJ)": 2.48, "r²SCAN-D4": 2.48, "B2GP-PLYP-D3(BJ)": 2.61, "CCSD(T)": 2.43}], "agreement": {"margin": 0.05, "all methods": {"on_each_member's_sign": {"agree": 4, "disagree": 0}, "on_each_pair's_order": {"agree": 6, "disagree": 0}}, "PBE0-D3(BJ) against ωB97M-V": {"on_each_member's_sign": {"agree": 4, "disagree": 0}, "on_each_pair's_order": {"agree": 6, "disagree": 0}, "mean_difference": -0.085, "mean_absolute_difference_as_percent_of_the_mean_size": 5.4, "mean_absolute_difference_in_changes_between_members_as_percent_of_their_mean_size": 23.7}, "r²SCAN-D4 against ωB97M-V": {"on_each_member's_sign": {"agree": 4, "disagree": 0}, "on_each_pair's_order": {"agree": 6, "disagree": 0}, "mean_difference": -0.138, "mean_absolute_difference_as_percent_of_the_mean_size": 7.6, "mean_absolute_difference_in_changes_between_members_as_percent_of_their_mean_size": 31.9}, "B2GP-PLYP-D3(BJ) against ωB97M-V": {"on_each_member's_sign": {"agree": 4, "disagree": 0}, "on_each_pair's_order": {"agree": 6, "disagree": 0}, "mean_difference": 0.112, "mean_absolute_difference_as_percent_of_the_mean_size": 4.3, "mean_absolute_difference_in_changes_between_members_as_percent_of_their_mean_size": 13.2}, "CCSD(T) against ωB97M-V": {"on_each_member's_sign": {"agree": 4, "disagree": 0}, "on_each_pair's_order": {"agree": 6, "disagree": 0}, "mean_difference": -0.0925, "mean_absolute_difference_as_percent_of_the_mean_size": 3.4, "mean_absolute_difference_in_changes_between_members_as_percent_of_their_mean_size": 13.9}}}]}